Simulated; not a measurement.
{"formula": "LaTaVGe2", "space_group": "I-4m2", "property": "Bader charges", "method": {"name": "r²SCAN, with Bader's analysis of the density", "program": "our DFT code", "known_error": "In our tests on over 100 crystals, our DFT code's and VASP's mean charges of an element differed by 0.01 e in the median, and by about 0.3 e at most, in perchlorates, where our DFT code's match a calculation with all the electrons."}, "notes": ["A Bader charge is not an oxidation state: in a salt it's usually smaller, and in an alloy it also counts how the atoms share the space.", "Our own script averages the atoms' charges, and gives any maximum of the density on a bond between two like atoms of a non-metal or metalloid to those atoms.", "Electrons between the atoms, as in an electride, count as an atom's unless the density has a maximum there.", "The values leave out spin–orbit coupling."], "caution": "The crystal's structure or ground state is in some doubt; see the notes after the results.", "structure": {"cell": {"a": 4.081, "c": 12.009}, "sites": [["La", "2a", 0, 0, 0], ["Ta", "2c", 0, 0.5, 0.25], ["V", "2d", 0, 0.5, 0.75], ["Ge", "4e", 0, 0, 0.3872]], "relaxed_in": "r²SCAN", "starting_structure": "a calculated one from the Alexandria database"}, "values": {"mean_charges_e": {"La": 1.48, "Ta": 0.55, "V": 0.67, "Ge": -1.35}, "mean_basin_volumes_Å3": {"La": 21.5, "Ta": 19.0, "V": 13.5, "Ge": 23.0}}, "ground_state": {"method": "r²SCAN", "program": "our DFT code", "energy_above_hull_meV_per_atom": 90, "magnetic_order": "antiferromagnetic"}, "notes_on_the_results": {"notes": ["The remaining notes are on the crystal's structure and ground state.", "Only some starts reach its moments, and DFT often gives such a metal moments that the real one lacks, so this one's may not be real."]}, "run_times": {"this_property": ["Our DFT code, r²SCAN single point with Bader charges (10 atoms, 432 k-points, spin-polarised): 83 s on 16 vCPUs (AMD EPYC)."]}}